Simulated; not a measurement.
{"property": "binding energies and charge levels of a defect pair", "host": "β-Ga₂O₃", "formula": "Ga2O3", "space_group": "C2/m", "defect": "Be on a site of Ga next to Hf on a site of Ga", "symbol": "Be_Ga–Hf_Ga", "method": "The defects' values and the gaps are calculated by DFT, and not measured. The main ones are the hybrid HSE06's, with PBE0's and r²SCAN's beside them where those were obtained. The program is the DFT code, a plane-wave PAW code, at 420 eV, with one mean-value k-point in each supercell. In every functional the cell is held at r²SCAN's lattice, and the host's sites and the distances between them are r²SCAN's. At each charge r²SCAN relaxed many starts in the small cell (sites, bonds made or broken, spins and random moves), and the best of those in the main cell. HSE06 then relaxed the best few at the charges that might be stable, with further starts where a carrier might settle on one atom. PBE0, whose gap is wider, relaxed HSE06's lowest states again. Charged cells have Kumagai and Oba's correction (Phys. Rev. B 89, 195205), by our own code, with the static permittivity. Band edges are the perfect crystal's in the same functional, a hybrid's from a coarse mesh plus r²SCAN's change to a fine one, and they aren't shifted to the measured gap. As a check of the size, r²SCAN's lowest structures were relaxed again in the large cell. There is no spin–orbit coupling, dispersion term or vibrational energy. Each run's spin is collinear and fixed. Open shells with no net spin were tried only on dangling bonds in a covalent crystal, or where some moments had turned over by themselves. Holes on separate anions were mostly tried only with parallel spins, so their net spin is undecided.", "known_error": "Against 60 measured levels of pairs, most of them in Si and none a deep one in an oxide, this method's HSE06 missed by 0.09 eV on average and by at most 0.42, so close levels or spins may be in the wrong order, and 14 of the 60 came out metastable or at or beyond a band's edge. Against 18 measured binding energies HSE06 missed by 0.21 eV on average and by at most 0.74, nearly always binding too strongly. Other functionals' values weren't checked against measurements. Levels in wide-gap oxides and nitrides are probably less sure, since they move with the share of exact exchange. The large cell moved about 95% of r²SCAN's levels and bindings by 0.09 eV or less, though it tends to move a layered host's further. Searching 61 defects again, with three times the random moves, found a lower state in HSE06 for 5 of them, by 0.2 to 0.5 eV, and at 7 of 183 stable charges.", "definitions": "The two parts are nearest neighbours of their kinds of site, and an interstitial lies beside its partner or on an atom beside it. A binding energy is the separate parts' energy less the pair's, so it's positive where they attract. At a fixed charge the parts share it in the cheapest way that their counted states allow, which may leave a hole (h⁺) or an electron (e⁻) to the crystal. At a given Fermi level each has its own stable charge, and electrons come and go at that level. A neutral defect is the lowest of its neutral state and its charged ones with their carriers given to the crystal, at the band's edge or self-trapped. Each charge has the lowest sites, shape and spin that were found for it, so a level may join states on unlike sites. Levels are thermodynamic. Stable charges, structures and unlabelled values are HSE06's. A level at or just beyond an edge is of a localised state, and may lie inside the real gap, above all where HSE06's is too narrow. Another functional's values are for the same charges, from its own valence band, and may lie outside its own gap. They're left out where no such state was obtained in it, or its lowest isn't counted. A state isn't counted if a carrier has over 30% of its weight spread on the far half of the atoms, so shallow, hydrogen-like levels are missing, and such a donor or acceptor shows as charged across the gap. Nor is one in which the host breaks down at an extreme charge, by joining its anions with more holes than the parts bring or by further atoms leaving their sites, though most that have a milder charge's shape do count, as do most pairs with v_O at +2. Such states weren't searched in full. A state's energy is its cell's less the perfect cell's, with its electrons exchanged at the valence band's top and no reservoir for its atoms. Its nearest atoms are in Å from its middle. An atom's moment is the spin in its share of the cell, which can be a neighbour's dangling bond's. A small v is a vacancy.", "notes_with_values_in_HSE06_unless_they_name_another_method": ["Some of these results are doubtful; see the notes after them."], "band_gap_eV": {"HSE06": 4.18, "PBE0": 4.9, "r2SCAN": 3.03}, "binding_energies": {"at_fixed_charge": [{"reaction": "Be_Ga(0) + Hf_Ga(+1) → Be_Ga–Hf_Ga(+1)", "binding_eV": {"HSE06": 0.11, "PBE0": 0.11, "r2SCAN": 0.19, "r2SCAN_in_the_large_cell": 0.19}}, {"reaction": "Be_Ga(-1) + Hf_Ga(+1) → Be_Ga–Hf_Ga(0)", "binding_eV": {"HSE06": 0.58, "PBE0": 0.58, "r2SCAN": 0.6, "r2SCAN_in_the_large_cell": 0.57}}], "by_fermi_level_in_HSE06": [{"fermi_level": "the host's own trapped hole's", "reaction": "Be_Ga(+1) + Hf_Ga(+1) + e⁻ → Be_Ga–Hf_Ga(+1)", "doubt": "Undecided, since in HSE06 it would move by -0.8 eV with the rearranged states that aren't counted.", "binding_eV": {"HSE06": -0.2}}, {"fermi_level": "mid-gap", "reaction": "Be_Ga(-1) + Hf_Ga(+1) → Be_Ga–Hf_Ga(0)", "binding_eV": {"HSE06": 0.58}}, {"fermi_level": "the conduction band's bottom", "reaction": "Be_Ga(-1) + Hf_Ga(+1) → Be_Ga–Hf_Ga(0)", "binding_eV": {"HSE06": 0.58}}], "between_neutral_defects_in_HSE06": {"binding_eV": {"HSE06": 3.57}, "with_their_carriers_in_the_crystal": ["Hf_Ga(+1)"]}, "further_apart_in_r2SCAN": {"charge": 0, "about": "Some pairings beyond nearest neighbours, on the nearest pair's kinds of site, each relaxed once at its spin, with no search. A negative energy means that it's bound more strongly.", "pairings": [{"sites_apart_Å": 4.47, "energy_above_the_nearest_pair_eV": {"r2SCAN": 0.3}}]}}, "stable_charges_in_HSE06": [1, 0], "charge_transition_levels": [{"transition": "(+1/0)", "above_valence_band_eV": {"HSE06": 0.73, "PBE0": 1.12, "r2SCAN": -0.01, "r2SCAN_in_the_large_cell": 0.01}, "below_conduction_band_in_HSE06_eV": 3.46}], "parts_alone": {"Be_Ga": {"stable_charges_in_HSE06": [1, 0, -1], "charge_transition_levels": [{"transition": "(+1/0)", "above_valence_band_eV": {"HSE06": 0.55, "PBE0": 0.94, "r2SCAN": -0.1, "r2SCAN_in_the_large_cell": -0.08}, "below_conduction_band_in_HSE06_eV": 3.63}, {"transition": "(0/-1)", "above_valence_band_eV": {"HSE06": 1.2, "PBE0": 1.59, "r2SCAN": 0.4, "r2SCAN_in_the_large_cell": 0.39}, "below_conduction_band_in_HSE06_eV": 2.99}]}, "Hf_Ga": {"stable_charges_in_HSE06": [1], "charge_transition_levels": []}}, "states": [{"method": "HSE06", "charge": 1, "stable_for_fermi_levels_eV": [0.0, 0.73], "net_spin_μB": 1, "structure": "One Be lies on a 4-fold site of Ga, with 4 O at 1.60 to 1.87 Å. One Hf lies on a 6-fold site of Ga, with 6 O at 2.02 to 2.14 Å. Those two atoms are 3.28 Å apart. Its largest moments, in μB, are 0.91 on O.", "energy_eV": {"HSE06": -8253.792}, "of_which_Kumagai_Oba_correction_eV": 0.204, "nearest_atoms": ["Be 0.77 0.75 -1.24", "Hf -0.77 -0.75 1.24", "O 1.62 2.10 -1.17", "O 1.60 -0.63 -1.15", "O -0.57 0.77 -0.23", "O 0.32 0.74 -3.06", "O -1.15 0.82 2.45", "O 1.22 -0.78 1.62", "O -1.14 -2.36 2.44", "O -2.76 -0.77 0.55", "O -0.65 -2.32 -0.21"], "next_state_found": {"method": "HSE06", "higher_by_eV": {"HSE06": 0.06}, "net_spin_μB": 1, "structure": "One Hf lies on a 6-fold site of Ga, with 6 O at 1.99 to 2.25 Å. One Be lies on a 4-fold site of Ga, with 4 O at 1.64 to 1.76 Å. Those two atoms are 3.16 Å apart. Its largest moments, in μB, are 0.78 on O."}}, {"method": "HSE06", "charge": 0, "stable_for_fermi_levels_eV": [0.73, 4.18], "net_spin_μB": 0, "structure": "One Hf lies on a 6-fold site of Ga, with 6 O at 1.97 to 2.25 Å. One Be lies on a 4-fold site of Ga, with 4 O at 1.63 to 1.74 Å. Those two atoms are 3.22 Å apart.", "energy_eV": {"HSE06": -8253.065}, "of_which_Kumagai_Oba_correction_eV": 0, "nearest_atoms": ["Hf -0.09 0.75 -1.42", "Be 0.09 -0.75 1.42", "O 0.98 -2.09 1.64", "O 0.96 0.67 1.56", "O -0.38 -0.81 -0.25", "O -1.23 -0.71 2.57", "O -0.42 2.42 -0.36", "O 1.94 0.80 -1.26", "O -2.03 0.80 -2.26", "O 0.08 -0.72 -3.00", "O 0.07 2.35 -3.00"], "next_state_found": {"method": "HSE06", "higher_by_eV": {"HSE06": 0.05}, "net_spin_μB": 0, "structure": "One Be lies on a 4-fold site of Ga, with 4 O at 1.62 to 1.92 Å. One Hf lies on a 6-fold site of Ga, with 6 O at 2.01 to 2.17 Å. Those two atoms are 3.33 Å apart."}}], "search": {"charges_tried": [-2, -1, 0, 1, 2], "r2SCAN_relaxations_in_the_small_cell": 337, "r2SCAN_relaxations_in_the_main_cell": 25, "HSE06_relaxations": 16}, "host_crystal": {"lattice": "relaxed in r²SCAN", "primitive_cell_Å": ["0.0000 3.0389 0.0000", "-1.3883 0.0000 5.6397", "6.1273 -1.5195 0.0024"], "atoms_Å": ["Ga 0.7000 0.0000 1.6630", "Ga 4.0390 1.5195 3.9792", "Ga 3.9246 0.0000 1.0480", "Ga 0.8144 1.5195 4.5941", "O 1.1667 0.0000 3.4363", "O 3.5723 1.5195 2.2059", "O 2.0360 0.0000 0.3591", "O 2.7030 1.5195 5.2830", "O 5.0319 0.0000 4.2674", "O -0.2929 1.5195 1.3748"], "static_permittivity_in_r2SCAN_xx_yy_zz": [10.2, 10.4, 12.2], "supercells": {"small": {"atoms": 80, "nearest_image_Å": 9.5}, "main": {"atoms": 170, "nearest_image_Å": 12.6, "matrix": [[-2, -2, -1], [-4, 1, 0], [1, -1, -2]], "k_point": [0.23, -0.188, -0.083]}, "large": {"atoms": 340, "nearest_image_Å": 16.3}}}, "notes_on_the_results": {"notes_with_values_in_HSE06_unless_they_name_another_method": ["Be_Ga(+2) has a state in which atoms of the host have joined or left their sites to take the further holes, which isn't counted. It would lie under the less positive charges for a Fermi level below 0.79 eV.", "In HSE06 the host traps a hole by itself, 0.24 eV from the band's edge, so a further one that a defect holds no more than 0.05 eV deeper isn't counted."]}, "run_times": ["search of many r²SCAN relaxations, four at a time, in the small cell, 8 runs (80 atoms): 669 to 1,290 s each on 16 vCPUs (AMD EPYC).", "r²SCAN relaxation, in the main cell, 27 runs: 52 to 727 s each on 8 vCPUs (AMD EPYC, Intel Xeon).", "HSE06 band edges, in the primitive cell (10 atoms): 16 s on 32 vCPUs (AMD EPYC).", "r²SCAN band edges, in the primitive cell, 2 runs (10 atoms): 4 to 44 s each on 32 vCPUs (AMD EPYC).", "HSE06 relaxation, in the main cell, 17 runs: 7 to 22 s each on one H100.", "r²SCAN relaxation, in the large cell: 58 s on 32 vCPUs (AMD EPYC).", "r²SCAN relaxation, in the large cell, 3 runs: 6 to 20 s each on one H100.", "PBE0 relaxation, in the main cell, 4 runs: 6 to 11 s each on one H100.", "PBE0 band edges, in the primitive cell (10 atoms): 13 s on 32 vCPUs (AMD EPYC)."]}